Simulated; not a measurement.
{"material": "Au(001) on Al₂O₃(0001) (corundum structure)", "family": "metal films on oxides and halides", "design": {"metal": "Au(001)", "substrate": "Al2O3(0001)"}, "interface": "Au(001) on Al₂O₃(0001) (corundum structure)", "metal_structure": "fcc", "model": "A clean film on a clean face, at 0 K. It is strained to a common cell with at least six of its atoms to a layer, and never to a smaller one or a multiple of that, even where the two lattices match, so it usually meets the face at many different sites. The work of adhesion is the work to part them, or twice the metal's surface energy if that is less. The contact angle follows from it by the Young–Dupré equation.", "method": "r²SCAN+rVV10 with PAW at 450 eV, in the DFT code. The learned potential PET-MAD searched for the face's reconstruction and the film's placing, and DFT relaxed the lowest that it found, with the ceramic's lower half held and the film's outer layers rigid. There is no dipole correction. Each material's crystal and surface energy, and an insulator's band edges, were calculated once beforehand, and aren't among this design's timed runs.", "check_against_measurements": {"summary": "The work of adhesion was compared with published wetting, mostly read at second hand (Harding 1970, Ogino 1973, Li 1992, Gladkikh 2015, and others). Nearly all is of liquid drops, whose works were divided by 0.78, the median ratio of the liquids' measured tensions to the calculated surface energies. On 46 pairs, changes were 0.73 J/m² off, against 0.84 for predicting none, but changes of substrate alone were no better than predicting none, and Fe, Co and Ni on silica came out about 1 J/m² too low. So the least change is supported only for a change of metal. A single contact angle, fitted to all pairs, does better, at 0.60. Pairs that reacted in the laboratory were left out, though some are allowed here, such as Ti on MgO. The angle was not scored, and the height and the barrier are unchecked. Three pairs that were found later, on Y₂O₃ and BaTiO₃, were missed by 0.4 to 0.6 J/m², and leave those figures nearly as they are. Only 16 of the listed crystals were compared, so the rest are unchecked, as are films of Sb, Bi and compounds.", "properties": {"work of adhesion": {"bar": "missed, with an error in a change of 0.73 J/m² where at most 0.45 was allowed, and 73% of signs right where 80% were needed", "least_change_taken_as_resolved": "0.8 J/m²"}}, "failed": {"a work of adhesion's change between two substrates": "an error in a change of 0.68 J/m², against a bar of 0.45 and 0.60 for predicting no change"}}, "work_of_adhesion_J_per_m2": 0.98, "work_to_part_J_per_m2": 0.98, "work_to_part_before_sides_relax_J_per_m2": 1.2, "work_to_part_by_PET_MAD_J_per_m2": 0.5, "given_back_as_sides_relax_J_per_m2": {"film": 0.02, "ceramic": 0.2}, "contact_angle_degrees": 107, "metal_surface_energy_J_per_m2": 1.39, "ceramic_surface_energy_mean_of_both_faces_J_per_m2": 2.13, "first_layer_above_highest_ceramic_atom_angstrom": 2.26, "first_layer_to_nearest_ceramic_atom": {"Au–Al": {"least_angstrom": 2.52, "mean_angstrom": 2.88, "film_atoms": 12, "film_atoms_near_the_least": 7, "near_means_within_angstrom": 0.35}, "Au–O": {"least_angstrom": 2.61, "mean_angstrom": 2.86, "film_atoms": 12, "film_atoms_near_the_least": 9, "near_means_within_angstrom": 0.35}}, "in_the_top_angstrom_of_a_cell_of_the_bare_face": "1 Al and 3 O", "area_angstrom2": 97.8, "film_principal_strains": [0.0037, -0.0342], "angle_as_laid_between_film_shortest_in_plane_bond_and_face_shortest_repeat_degrees": 13.9, "k_mesh": [3, 2, 1], "electron_barrier_with_HSE06_edges_eV": 5.81, "ceramic_HSE06_gap_on_its_mesh_eV": 8.16, "barrier_range_over_the_middle_atoms_eV": 0.2, "barrier_definition": "The bulk's HSE06 conduction edge, lined up on the electrostatic potential at the slab's middle atoms, less the slab's r²SCAN+rVV10 Fermi level. The range is the span of those atoms' line-ups. That span is between single sites of a thin, relaxed slab, and isn't the mean's error. In 173 test designs the innermost atoms alone moved the mean by at most about 0.25 eV.", "bulk_HSE06_and_r2SCAN_edges_seconds_on_16_CPUs": 27, "structure_relaxed_by_PET_MAD": {"cell_angstrom": [[0.0, 8.231, 0.0], [-11.88, 4.115, 0.0], [0.0, 0.0, 26.796]], "elements": ["Al", "Al", "Al", "Al", "Al", "O", "O", "O", "O", "O", "O", "O", "O", "O", "O", "O", "O", "O", "O", "O", "Al", "Al", "Al", "Al", "Al", "Al", "Al", "Al", "Al", "Al", "O", "O", "O", "O", "O", "O", "O", "O", "O", "O", "O", "O", "O", "O", "O", "Al", "Al", "Al", "Al", "Al", "Al", "Al", "Al", "Al", "Al", "O", "O", "O", "O", "O", "O", "O", "O", "O", "O", "O", "O", "O", "O", "O", "Al", "Al", "Al", "Al", "Al", "Al", "Al", "Al", "Al", "Al", "O", "O", "O", "O", "O", "O", "O", "O", "O", "O", "O", "O", "O", "O", "O", "Al", "Al", "Al", "Al", "Al", "Au", "Au", "Au", "Au", "Au", "Au", "Au", "Au", "Au", "Au", "Au", "Au", "Au", "Au", "Au", "Au", "Au", "Au", "Au", "Au", "Au", "Au", "Au", "Au", "Au", "Au", "Au", "Au", "Au", "Au", "Au", "Au", "Au", "Au", "Au", "Au", "Au", "Au", "Au", "Au", "Au", "Au", "Au", "Au", "Au", "Au", "Au", "Au"], "positions_angstrom": [[-7.13, 6.857, 5.5], [-9.506, 10.972, 5.5], [-0.002, 2.741, 5.5], [-2.378, 6.857, 5.5], [-4.754, 2.741, 5.5], [-3.252, 5.422, 5.658], [-5.628, 9.538, 5.658], [-8.004, 5.422, 5.658], [-10.38, 9.538, 5.658], [-0.876, 1.307, 5.658], [-5.45, 6.817, 5.659], [-7.826, 10.933, 5.659], [-10.203, 6.817, 5.659], [-0.698, 6.817, 5.659], [-3.074, 2.702, 5.659], [-5.559, 4.216, 5.658], [-7.935, 8.332, 5.658], [-10.311, 4.216, 5.658], [-0.807, 4.216, 5.658], [-3.183, 8.332, 5.658], [-7.13, 4.114, 6.536], [-9.506, 8.229, 6.536], [-0.002, 8.229, 6.536], [-2.378, 4.114, 6.536], [-4.754, 8.229, 6.536], [-4.754, 5.486, 6.803], [-7.13, 9.601, 6.803], [-9.506, 5.486, 6.803], [-0.002, 5.486, 6.803], [-2.378, 1.37, 6.803], [-3.855, 4.111, 7.804], [-6.231, 8.226, 7.804], [-8.607, 4.111, 7.804], [-10.983, 8.226, 7.804], [-1.479, 8.226, 7.804], [-8.763, 6.952, 7.804], [-11.139, 11.067, 7.804], [-1.635, 2.836, 7.804], [-4.011, 6.952, 7.804], [-6.387, 2.836, 7.804], [-6.394, 5.396, 7.804], [-8.77, 9.512, 7.804], [-11.146, 5.396, 7.804], [-1.641, 5.396, 7.804], [-4.017, 9.512, 7.804], [-7.128, 6.859, 8.661], [-9.504, 10.974, 8.661], [0.0, 2.744, 8.661], [-2.376, 6.859, 8.661], [-4.752, 2.744, 8.661], [-7.127, 4.116, 9.159], [-9.506, 8.231, 9.157], [-0.001, -0.001, 9.158], [-2.375, 4.116, 9.159], [-4.754, 8.23, 9.156], [-5.655, 6.849, 9.981], [-8.03, 10.97, 9.987], [-10.411, 6.854, 9.979], [-0.9, 6.846, 9.987], [-3.283, 2.743, 9.985], [-7.857, 8.136, 9.971], [-10.236, 4.021, 9.989], [-0.73, 4.023, 9.986], [-3.106, 8.135, 9.974], [-5.485, 4.024, 10.0], [-7.869, 5.584, 9.982], [-10.25, 9.705, 9.986], [-0.742, 1.472, 9.979], [-3.118, 5.582, 9.988], [-5.498, 9.708, 9.982], [-4.752, 5.495, 10.989], [-7.131, 9.594, 10.978], [-9.506, 5.495, 10.979], [0.0, 5.484, 10.991], [-2.377, 1.368, 10.975], [-7.131, 6.859, 11.249], [-9.506, 10.974, 11.255], [0.001, 2.745, 11.253], [-2.376, 6.855, 11.252], [-4.75, 2.746, 11.26], [-6.264, 5.544, 12.152], [-8.64, 9.645, 12.117], [-11.01, 5.543, 12.135], [-1.515, 5.53, 12.146], [-3.884, 1.419, 12.115], [-4.042, 4.159, 12.166], [-6.417, 8.27, 12.116], [-8.791, 4.158, 12.136], [-11.169, 8.271, 12.145], [-1.66, 8.268, 12.114], [-3.952, 6.769, 12.131], [-6.331, 2.657, 12.158], [-8.711, 6.77, 12.114], [-11.076, 10.89, 12.16], [-1.583, 2.649, 12.124], [-7.13, 4.125, 12.574], [-9.501, 8.223, 12.567], [-0.004, 8.242, 12.566], [-2.369, 4.104, 12.574], [-4.754, 8.23, 12.543], [-8.49, 12.81, 14.921], [-6.54, 10.748, 14.891], [-4.561, 8.726, 15.064], [-14.45, 14.873, 14.947], [-12.479, 12.83, 15.052], [-10.537, 10.764, 14.936], [-8.564, 8.704, 14.99], [-6.529, 14.909, 14.96], [-4.532, 12.826, 14.899], [-14.472, 10.807, 14.992], [-12.52, 16.941, 14.942], [-10.499, 14.857, 14.966], [-8.519, 14.868, 17.084], [-6.541, 12.814, 17.034], [-4.573, 10.796, 17.093], [-14.472, 16.939, 17.069], [-12.477, 14.9, 17.11], [-10.479, 12.816, 17.104], [-8.521, 10.775, 17.066], [-6.563, 8.725, 17.115], [-4.577, 6.624, 17.103], [-14.466, 12.839, 17.152], [-12.484, 10.751, 17.111], [-10.515, 8.716, 17.083], [-8.523, 12.827, 19.246], [-6.543, 10.77, 19.246], [-4.563, 8.712, 19.246], [-14.463, 14.885, 19.246], [-12.483, 12.827, 19.246], [-10.503, 10.77, 19.246], [-8.523, 8.712, 19.246], [-6.543, 14.885, 19.246], [-4.563, 12.827, 19.246], [-14.463, 10.77, 19.246], [-12.483, 16.943, 19.246], [-10.503, 14.885, 19.246], [-8.523, 14.885, 21.296], [-6.543, 12.827, 21.296], [-4.563, 10.77, 21.296], [-14.463, 16.943, 21.296], [-12.483, 14.885, 21.296], [-10.503, 12.827, 21.296], [-8.523, 10.77, 21.296], [-6.543, 8.712, 21.296], [-4.563, 6.654, 21.296], [-14.463, 12.827, 21.296], [-12.483, 10.77, 21.296], [-10.503, 8.712, 21.296]]}, "structure_relaxed_by_DFT": {"cell_angstrom": [[0.0, 8.231, 0.0], [-11.88, 4.115, 0.0], [0.0, 0.0, 26.796]], "elements": ["Al", "Al", "Al", "Al", "Al", "O", "O", "O", "O", "O", "O", "O", "O", "O", "O", "O", "O", "O", "O", "O", "Al", "Al", "Al", "Al", "Al", "Al", "Al", "Al", "Al", "Al", "O", "O", "O", "O", "O", "O", "O", "O", "O", "O", "O", "O", "O", "O", "O", "Al", "Al", "Al", "Al", "Al", "Al", "Al", "Al", "Al", "Al", "O", "O", "O", "O", "O", "O", "O", "O", "O", "O", "O", "O", "O", "O", "O", "Al", "Al", "Al", "Al", "Al", "Al", "Al", "Al", "Al", "Al", "O", "O", "O", "O", "O", "O", "O", "O", "O", "O", "O", "O", "O", "O", "O", "Al", "Al", "Al", "Al", "Al", "Au", "Au", "Au", "Au", "Au", "Au", "Au", "Au", "Au", "Au", "Au", "Au", "Au", "Au", "Au", "Au", "Au", "Au", "Au", "Au", "Au", "Au", "Au", "Au", "Au", "Au", "Au", "Au", "Au", "Au", "Au", "Au", "Au", "Au", "Au", "Au", "Au", "Au", "Au", "Au", "Au", "Au", "Au", "Au", "Au", "Au", "Au", "Au"], "positions_angstrom": [[-7.13, 6.857, 5.5], [-9.506, 10.972, 5.5], [-0.002, 2.741, 5.5], [-2.378, 6.857, 5.5], [-4.754, 2.741, 5.5], [-3.252, 5.422, 5.658], [-5.628, 9.538, 5.658], [-8.004, 5.422, 5.658], [-10.38, 9.538, 5.658], [-0.876, 1.307, 5.658], [-5.45, 6.817, 5.659], [-7.826, 10.933, 5.659], [-10.203, 6.817, 5.659], [-0.698, 6.817, 5.659], [-3.074, 2.702, 5.659], [-5.559, 4.216, 5.658], [-7.935, 8.332, 5.658], [-10.311, 4.216, 5.658], [-0.807, 4.216, 5.658], [-3.183, 8.332, 5.658], [-7.13, 4.114, 6.536], [-9.506, 8.229, 6.536], [-0.002, 8.229, 6.536], [-2.378, 4.114, 6.536], [-4.754, 8.229, 6.536], [-4.754, 5.486, 6.803], [-7.13, 9.601, 6.803], [-9.506, 5.486, 6.803], [-0.002, 5.486, 6.803], [-2.378, 1.37, 6.803], [-3.855, 4.111, 7.804], [-6.231, 8.226, 7.804], [-8.607, 4.111, 7.804], [-10.983, 8.226, 7.804], [-1.479, 8.226, 7.804], [-8.763, 6.952, 7.804], [-11.139, 11.067, 7.804], [-1.635, 2.836, 7.804], [-4.011, 6.952, 7.804], [-6.387, 2.836, 7.804], [-6.394, 5.396, 7.804], [-8.77, 9.512, 7.804], [-11.146, 5.396, 7.804], [-1.641, 5.396, 7.804], [-4.017, 9.512, 7.804], [-7.128, 6.859, 8.661], [-9.504, 10.974, 8.661], [0.0, 2.744, 8.661], [-2.376, 6.859, 8.661], [-4.752, 2.744, 8.661], [-7.127, 4.116, 9.131], [-9.505, 8.232, 9.129], [-0.001, 0.0, 9.13], [-2.374, 4.116, 9.131], [-4.754, 8.233, 9.129], [-5.653, 6.853, 9.984], [-8.028, 10.974, 9.991], [-10.41, 6.86, 9.982], [-0.896, 6.85, 9.989], [-3.284, 2.751, 9.988], [-7.86, 8.136, 9.971], [-10.241, 4.022, 9.996], [-0.732, 4.024, 9.986], [-3.109, 8.134, 9.975], [-5.489, 4.027, 10.009], [-7.864, 5.581, 9.986], [-10.248, 9.704, 9.99], [-0.738, 1.472, 9.982], [-3.116, 5.58, 9.991], [-5.497, 9.709, 9.985], [-4.748, 5.502, 10.97], [-7.132, 9.593, 10.963], [-9.505, 5.499, 10.962], [-0.001, 5.484, 10.97], [-2.378, 1.369, 10.961], [-7.13, 6.866, 11.235], [-9.503, 10.973, 11.242], [-0.001, 2.748, 11.241], [-2.375, 6.861, 11.237], [-4.748, 2.744, 11.248], [-6.258, 5.558, 12.154], [-8.64, 9.645, 12.107], [-11.006, 5.556, 12.136], [-1.512, 5.536, 12.133], [-3.882, 1.424, 12.108], [-4.047, 4.161, 12.172], [-6.415, 8.272, 12.11], [-8.795, 4.159, 12.127], [-11.177, 8.275, 12.142], [-1.661, 8.27, 12.101], [-3.944, 6.768, 12.129], [-6.329, 2.659, 12.154], [-8.706, 6.766, 12.103], [-11.069, 10.891, 12.165], [-1.585, 2.652, 12.111], [-7.13, 4.132, 12.535], [-9.502, 8.22, 12.534], [-0.005, 8.25, 12.534], [-2.364, 4.108, 12.561], [-4.75, 8.233, 12.523], [-8.515, 12.8, 14.796], [-6.53, 10.725, 14.77], [-4.557, 8.685, 14.996], [-14.454, 14.839, 14.821], [-12.483, 12.803, 14.972], [-10.54, 10.734, 14.772], [-8.547, 8.681, 14.893], [-6.524, 14.875, 14.77], [-4.527, 12.802, 14.708], [-14.465, 10.781, 14.806], [-12.522, 16.913, 14.771], [-10.516, 14.849, 14.79], [-8.516, 14.848, 16.908], [-6.536, 12.8, 16.842], [-4.573, 10.787, 16.926], [-14.474, 16.925, 16.871], [-12.474, 14.892, 16.942], [-10.478, 12.803, 16.931], [-8.525, 10.763, 16.897], [-6.565, 8.697, 16.955], [-4.577, 6.589, 16.921], [-14.464, 12.812, 16.994], [-12.485, 10.722, 16.931], [-10.517, 8.696, 16.903], [-8.526, 12.818, 19.029], [-6.546, 10.76, 19.029], [-4.566, 8.702, 19.029], [-14.466, 14.876, 19.029], [-12.486, 12.818, 19.029], [-10.506, 10.76, 19.029], [-8.526, 8.702, 19.029], [-6.546, 14.876, 19.029], [-4.566, 12.818, 19.029], [-14.466, 10.76, 19.029], [-12.486, 16.933, 19.029], [-10.506, 14.876, 19.029], [-8.526, 14.876, 21.08], [-6.546, 12.818, 21.08], [-4.566, 10.76, 21.08], [-14.466, 16.933, 21.08], [-12.486, 14.876, 21.08], [-10.506, 12.818, 21.08], [-8.526, 10.76, 21.08], [-6.546, 8.702, 21.08], [-4.566, 6.645, 21.08], [-14.466, 12.818, 21.08], [-12.486, 10.76, 21.08], [-10.506, 8.702, 21.08]]}, "notes_on_the_results": {"warnings": ["The ceramic's top, from which the height is taken, is at its highest Al, and 0.28 Å above the bare face's. Of the atoms in its outer 1 Å, 5 of 5 Al have risen by 0.24 to 0.28 Å. The rest have kept their heights within 0.1 Å."]}, "run_times": ["search of a film's placings with PET-MAD (148 atoms): 56 s on 16 vCPUs (AMD EPYC).", "r²SCAN+rVV10 relaxation of a slab, 5 runs (48 to 148 atoms): 49 to 484 s each on 16 vCPUs (AMD EPYC, Intel Xeon).", "r²SCAN+rVV10 levels of a slab (148 atoms): 150 s on 16 vCPUs (Intel Xeon)."]}